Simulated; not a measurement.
{"formula": "Mg3Rh5", "space_group": "Cmmm", "property": "magnetocrystalline anisotropy and orbital moments", "method": {"name": "r²SCAN with spin–orbit coupling, in the projected form, by second variation, summed by tetrahedra, without the spins' canting", "program": "dft", "known_error": "On 20 ferromagnetic metals in our tests, given their measured structures and orders, it had the measured easy direction for 16 and the anisotropy constant within a factor of two for 10, but another order can reverse its sign. r²SCAN has no unique form for spins that can tilt. On 60 random magnets with small cells, in the DFT code but with smearing, older PAW data and coarser k-meshes, the spin–orbit part in its multicollinear form, which we trust less, differed from the projected form's by a median of 21%, and had the other sign for 6."}, "notes": ["The anisotropy is for 0 K, and includes the dipolar energy. We haven't tested the orbital moments against measurements."], "caution": "The crystal's structure or ground state is in some doubt; see the notes after the results.", "values": {"anisotropy_constant_MJ_per_m3": 0.33, "anisotropy_energy_meV_per_magnetic_atom": 0.24, "easy_axis": "[1 0.39 0]", "hard_axis": "[−0.79 1 0]", "direction_is_clear_of_the_k_point_error": true, "orbital_moments_μB": {"spins along [1 0.39 0]": {"Rh1": 0.084, "Rh2": 0.045, "Rh3": 0.011}, "spins along c": {"Rh1": 0.091, "Rh2": 0.033, "Rh3": 0.019}}}, "structure": {"cell": {"a": 6.115, "b": 8.691, "c": 4.364}, "sites": [["Mg", "2a", 0, 0, 0], ["Mg", "4j", 0, 0.2511, 0.5], ["Rh", "2b", 0.5, 0, 0], ["Rh", "4e", 0.25, 0.25, 0], ["Rh", "4h", 0.254, 0, 0.5]], "relaxed_in": "r²SCAN", "starting_structure": "a calculated one from the Alexandria database"}, "ground_state": {"method": "r²SCAN", "program": "dft", "energy_above_hull_meV_per_atom": 75, "magnetic_order": "antiferromagnetic", "kind_of_order_is_decided_in_this_method": false}, "notes_on_the_results": {"notes": ["In the calculated order, spins are parallel out to 4.36 Å, and opposed in half of the Rh1–Rh1 pairs at 5.31 Å and in all at 6.11 Å. That leaves out the Rh atoms with smaller moments. An element's sites are numbered as they come in the structure. The real crystal's pattern can be another.", "Spin–orbit coupling is added to the collinear state by second variation. In r²SCAN the spin moments within atomic spheres are Rh1 ±0.69; Rh2 ±0.32 and 0.00; Rh3 ±0.18 μB. The magnetic atoms are taken to be those of Rh1.", "The easiest direction is [1 0.39 0]. Spins along c cost 0.239 meV per magnetic atom more, and along [−0.79 1 0], the hardest, 1.026. The barrier between the first two is K = 0.330 MJ/m³, to within about 0.092 from the k-points and how they are summed. The order has less symmetry than the crystal, and this is for the domain whose spins are reversed by the shortest step along [1 −1 0] and kept by that along [110].", "In meV per magnetic atom, the energy along c less that along [1 0.39 0] is made of +0.270 from spin–orbit coupling in second variation with smearing, −0.031 from removing the smearing and −0.001 from the dipolar fields between the atoms (without a sample's shape). Half the change in each element's spin–orbit energy is Mg +0.001, Rh +0.175. That splits what two elements cause together equally between them, and would add up to the first part if second order were exact. Here the shares add up to +0.176, which is far from it, so they are at best a rough guide to which element causes the anisotropy.", "Orbital moments are means over a site's atoms, projected on orthogonalised (Löwdin) atomic orbitals, in second variation, and positive where parallel to the atom's spin.", "The dipolar part is summed over the spin density of the run without spin–orbit coupling. It leaves out each atom's field on itself, taking an atom to be all the points that lie nearest to it. With touching spheres as the atoms, it would be +0.000 meV per magnetic atom, in place of −0.001.", "In its projected form, r²SCAN sees the spin density only along the direction that is being tested, so a tilt of the spins away from that direction has no exchange field. Symmetry lets the spins cant when they lie along some of these directions. The projected form leaves out the energy of that canting, which can exceed the whole anisotropy, and reverse its sign.", "The moments in this calculation differ from the ground state's by up to 0.12 μB, so it may be in another electronic state, with another anisotropy.", "The finest k-mesh has 1,536 points. The directions' energies are summed on it by tetrahedra, which have no smearing but converge more slowly with the k-mesh. The density, the spin and orbital moments and the elements' shares have a Gaussian smearing of 0.1 eV. The PAW data and the cutoff, of 495 eV, are the defaults of the DFT code.", "The remaining notes are on the crystal's structure and ground state.", "The magnetic order is undecided, since the lowest states are too close to rank with confidence. DFT often gives a metal weak moments that the real one lacks, so this one's may not be real.", "In its magnetic order, a distortion strains the crystal by up to 0.2%, which is averaged out in the structure that is given.", "The ground state leaves out spin–orbit coupling, which is strong on Rh, and can change or remove the moments, and with them the order and any gap."]}, "run_times": {"this_property": ["r²SCAN single point (16 atoms, 192 k-points, spin-polarised): 68 s on 8 vCPUs (Intel Xeon).", "NumPy and SciPy, dipolar sum over the spin density: 9 s on 8 vCPUs (Intel Xeon).", "r²SCAN single point with force-theorem magnetic anisotropy, continued from the converged state (16 atoms, 192 k-points, 1,536-point k-mesh for the non-self-consistent bands, spin-polarised): 12 min on 8 vCPUs (Intel Xeon).", "Together these used 1.8 vCPU-hours."]}}